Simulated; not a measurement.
{"formula": "KGaCl4", "space_group": "Pnna", "property": "electronic permittivity and Born charges", "method": {"name": "HSE06 perturbation theory, with the ions held, on the structure from r²SCAN+rVV10", "program": "dft", "known_error": "In our tests of HSE06 on 19 crystals without moments, the electronic permittivity was typically 2% from the measured one, and at worst 35% too low."}, "notes": ["The indices and the reflectance, at normal incidence, hold well below the gap and above the vibrations, and the polarisability is by Clausius and Mossotti's relation. A single permittivity is a mean over directions, and the single index and the reflectance follow from the mean electronic permittivity. The principal indices are listed lowest first, and the birefringence is their spread.", "Tensors have x along a and y in the plane of a and b, and a Born tensor is that of the atom at its site's listed position, with a row for each direction of the field. An element's sites are numbered in the structure's order.", "The structure's stability wasn't tested in HSE06.", "The remaining notes are on the crystal's structure and ground state.", "The gap of a halide in r²SCAN+rVV10 is typically 25 to 35% too narrow, by our tests."], "caution": "Some of these results are doubtful; see the notes after them.", "structure": {"cell": {"a": 7.262, "b": 9.621, "c": 9.531}, "sites": [["K", "4d", 0.1804, 0.25, 0.25], ["Ga", "4c", 0.25, 0, 0.6832], ["Cl", "8e", 0.0121, 0.0454, 0.8164], ["Cl", "8e", 0.1663, 0.6768, 0.9459]], "relaxed_in": "r²SCAN+rVV10", "starting_structure": "a measured one from the Crystallography Open Database"}, "values": {"electronic_permittivity": 2.52, "refractive_index": 1.59, "principal_refractive_indices": [1.581, 1.586, 1.598], "birefringence": 0.016, "reflectance_below_the_gap": 0.052, "electronic_polarisability_Å3_per_formula_unit": 13.4, "electronic_permittivity_tensor": [[2.55, 0, 0], [0, 2.52, 0], [0, 0, 2.5]], "born_charges_e": [{"site": "K", "mean": 1.23, "tensor": [[1.34, 0, 0], [0, 1.18, -0.17], [0, -0.16, 1.16]]}, {"site": "Ga", "mean": 2.42, "tensor": [[2.55, 0.1, 0], [0.07, 2.4, 0], [0, 0, 2.31]]}, {"site": "Cl1", "mean": -0.92, "tensor": [[-1.25, 0.15, 0.38], [0.19, -0.73, -0.14], [0.4, -0.11, -0.78]]}, {"site": "Cl2", "mean": -0.9, "tensor": [[-0.69, 0.19, 0.04], [0.2, -1.06, -0.36], [0.05, -0.37, -0.95]]}]}, "ground_state": {"method": "r²SCAN+rVV10", "program": "dft", "energy_above_hull_meV_per_atom": 0, "magnetic_order": "none"}, "notes_on_the_results": {"notes": ["Those differ slightly, which adds to the error of any difference between the runs, and can by itself fail a check.", "The field's k-mesh was a little too coarse. So HSE06's response is corrected by two thirds of the change that r²SCAN shows from that mesh to a converged one, since HSE06's electronic permittivity changed by about that share in our tests. Uncorrected, the mean electronic permittivity is 2.51.", "The remaining notes are on the crystal's structure and ground state.", "Its volume ends 5% smaller than in the measured structure from which it began, which is beyond the usual error.", "The crystal's relaxation began in space group P2_1/c with 24 atoms in the primitive cell, and ended within 0.03 Å of the higher symmetry of space group Pnna."]}, "run_times": {"this_property": ["HSE06 single point (24 atoms, 4 k-points): 13 s on 16 vCPUs (AMD EPYC).", "HSE06 DFPT permittivity and Born charges with their ground state (24 atoms, 4 k-points): 19 min on 16 vCPUs (AMD EPYC).", "r²SCAN DFPT permittivity and Born charges with their ground state (24 atoms, 4 k-points): 68 s on 16 vCPUs (AMD EPYC).", "r²SCAN DFPT permittivity and Born charges with their ground state (24 atoms, 16 k-points, further k-points of its own for the field's response): 32 s on 16 vCPUs (AMD EPYC).", "Together these used 5.7 vCPU-hours."]}}